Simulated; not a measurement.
{"formula": "K3Na2TeO6", "space_group": "C2/m", "property": "band gap", "method": {"name": "HSE06, without phonons or spin–orbit coupling", "program": "dft", "known_error": "We have no test on such magnets, and in our tests on 44 magnetic insulators of 3d metals HSE06 missed the measured gap by 0.7 eV on average."}, "notes": ["The least direct gap is taken within one spin.", "HSE06's band edges were sought on its k-mesh, at points where the ground state's bands lie at or near their edges, and where its own levels pointed to a narrower gap. So a place that symmetry doesn't fix is usually taken from those bands, and is only rough.", "HSE06 with spin–orbit coupling isn't set up here for magnets.", "Spin–orbit coupling, which is left out, may change this gap.", "Coordinates of k are in the reciprocal axes of the conventional cell.", "The remaining notes are on the crystal's structure and ground state.", "Without a U, r²SCAN can turn an insulating oxide or halide with moments into a metal.", "r²SCAN can give a metal moments that are too large, or that the real one lacks, and can choose the wrong order."], "caution": "The crystal's structure or ground state is in some doubt; see the notes after the results.", "structure": {"cell": {"a": 5.919, "b": 10.217, "c": 6.231, "beta": 108.3}, "sites": [["K", "2a", 0, 0, 0], ["K", "4g", 0, 0.3173, 0], ["Na", "4h", 0, 0.1676, 0.5], ["Te", "2d", 0, 0.5, 0.5], ["O", "4i", 0.2952, 0, 0.6912], ["O", "8j", 0.1981, 0.3641, 0.6856]], "relaxed_in": "r²SCAN", "starting_structure": "a calculated one from the Alexandria database"}, "values": {"band_gap_eV": 0.68, "gap_type": "indirect", "valence_top_at": "near k = (0.6, 0.2, −0.1)", "conduction_bottom_at": "zone-boundary point k = (0, 1, 0)", "least_direct_gap_eV": 0.72, "least_direct_gap_at": "zone-boundary point k = (0, 1, 0)", "band_gap_with_spin_orbit_eV": null, "sizes_of_the_largest_moments_within_atomic_spheres_μB": {"O": 0.26}}, "ground_state": {"method": "r²SCAN", "program": "dft", "energy_above_hull_meV_per_atom": 51, "band_gap_eV": 0.0, "band_gap_with_spin_orbit_eV": 0.0, "magnetic_order": "ferromagnetic", "kind_of_order_is_decided_in_this_method": false}, "notes_on_the_results": {"notes": ["Both edges belong to the minority spin.", "The structure was relaxed as a metal's, since r²SCAN leaves it no gap.", "The remaining notes are on the crystal's structure and ground state.", "The magnetic order is undecided, since the lowest states are too close to rank with confidence.", "The ground state's Fermi level lies about 0.1 eV below a gap of about 3.2 eV, with 1 hole between them for every 12 atoms."]}, "run_times": {"this_property": ["HSE06 single point with band energies, 2 runs (12 atoms, 100 k-points, spin-polarised): 26 s (bands at 5 k-points) and 83 s (bands at 10 k-points) on 16 vCPUs."]}}